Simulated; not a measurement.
{"formula": "AgAuTe", "space_group": "F-43m", "property": "optical response and colour of a metal", "method": {"name": "r²SCAN", "program": "dft", "known_error": "In our tests on 21 metals, its reflectance near 633 nm missed the measured one by 4 percentage points in the median, but by 19 to 28 in copper, TiN and AuAl₂, and in an earlier test by 38 in VN."}, "notes": ["The spectrum is that of independent particles, without local fields or spin–orbit coupling. The free electrons' damping isn't calculated, but taken as 0.1 eV. The transitions between bands are smeared by 0.1 eV, and their lifetimes, which would smooth peaks and dips, are left out.", "A reflectance is a flat surface's at normal incidence, and the colour is that of its mirror reflection in daylight. They and ε are means over polarisations. The film is free-standing and has that mean ε, and the sunlight is AM1.5G. The sphere is far smaller than the wavelength, and a value for a range is a mean over photon energy. The dip is the lowest clear local minimum from 390 to 750 nm, and its place is only rough.", "r²SCAN puts the filled d bands of Ag and Au too high, so any transitions from them begin too low, in a true metal by some tenths of an eV.", "The remaining notes are on the crystal's structure and ground state.", "r²SCAN puts Cu's and Ag's filled d levels too high, so such a compound's gap is typically 0.6 to 1.1 eV too narrow, and can close."], "caution": "Some of these results are doubtful; see the notes after them.", "structure": {"cell": {"a": 6.593}, "sites": [["Ag", "4a", 0, 0, 0], ["Au", "4c", 0.25, 0.25, 0.25], ["Te", "4b", 0.5, 0.5, 0.5]], "relaxed_in": "r²SCAN", "starting_structure": "a calculated one from the Alexandria database"}, "values": {"unscreened_plasma_energy_of_free_electrons_eV": null, "lowest_plasmon_eV": null, "interband_onset_eV": null, "reflectance_percent": {"450 nm": 40, "550 nm": 36, "633 nm": 34, "650 nm": 34}, "permittivity_at_633_nm": {"ε1": 9.4, "ε2": 8.1}, "dip_in_reflectance": {"wavelength_nm": 670, "reflectance_percent": 34}, "interband_ε2": {"0.5 eV": 21, "0.75 eV": 29, "1 eV": 21, "1.25 eV": 14, "1.5 eV": 10, "2 eV": 8.2, "3 eV": 14, "5 eV": 11}, "colour_CIELAB": {"L*": 67, "a*": 0, "b*": -5, "C*": 5}, "sunlight_absorbed_by_an_opaque_piece_percent": 59, "daylight_through_a_10_nm_film_percent": 40, "absorption_of_a_small_sphere_in_water_um2_per_um3": {"400 to 700 nm": 9.1, "700 to 1350 nm": 6.7}, "mean_interband_ε2_from_800_to_2500_nm": 20}, "ground_state": {"method": "r²SCAN", "program": "dft", "energy_above_hull_meV_per_atom": 91, "magnetic_order": "none"}, "notes_on_the_results": {"notes": ["In this method it is a semimetal, whose few free carriers depend on how the Fermi level is smeared. Their plasma energy comes out about 0.4 eV, which is too rough to count as a value, and the plasmon gets none either.", "Up to 8 eV, the mean ε₂ of the transitions between bands has local peaks of 30 at 0.8 eV, 15 at 3.4 eV, 14 at 4.8 eV and 6.6 at 6.9 eV. It is already over 1 at 0.3 eV, the lowest energy that is looked at, so no onset is given.", "Between 0.5 and 5 eV, a small sphere of it in water absorbs with its most prominent peak at 4.22 eV, where its cross-section for each volume is 45 μm² per μm³ and ε is −0.51 + 9.1i. The sphere's plasmon needs ε₁ near −3.5 and a small ε₂.", "The remaining notes are on the crystal's structure and ground state.", "Another structure of this formula, one from Alexandria in space group P2_1/c, lies 87 meV per atom below the crystal.", "Spin–orbit coupling takes the ground state's density of states at the Fermi level from 0.05 to 0.03 per eV per atom."]}, "run_times": {"this_property": ["r²SCAN single point with independent-particle optics (3 atoms, 1,024 k-points, 49 bands, k·p interpolation between the k-points): 26 s on 4 vCPUs (Intel Xeon)."]}}